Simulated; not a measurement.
{"formula": "AuBiSb2", "space_group": "C2/m", "property": "orbital make-up of the electronic states", "method": {"name": "r²SCAN+rVV10, with Löwdin's projections of the states", "program": "our DFT code", "known_error": "In our tests on 61 crystals, our DFT code and VASP agreed within 0.05 eV on a centre and 1 point on a share nine times in ten, but another choice of orbitals often changes a share by 10 to 60% of itself, and typically moves a centre by 0.1 eV, or by 0.3 for an early metal's d and 0.7 for a metal's p."}, "notes": ["Our DFT code projects the states on free atoms' orbitals, made orthogonal by Löwdin's method, and our own script averages over energy, so counts and shares are approximate.", "A shell's centre is the mean energy of the middle 80% of its filled states, over all its element's atoms, and its marks are the means around their 10% and 90% points. Its count includes its share of the bonds, so a formally empty shell has one too.", "Energies are from the Fermi level, and states are counted down to −12 eV, or −17 for Bi 6s, Bi 6p, Sb 5s and Sb 5p. A shell may have gaps between its marks, so its centre is a mean and needn't be a level. Weight in a distant band can pull a mark far out, and the centre too.", "Densities of states are of both spins, and are converged to about 5%, except beside narrow peaks and in dips. Those at the Fermi level are averaged over about 0.1 eV, so beside a steep edge they take in its tail.", "The rest of the states lies in shells that aren't named, such as most elements' outer s, or in no orbital, as between the atoms. Most metals' empty p shells aren't projected on, so their neighbours' counts and shares take in part of that weight.", "These states are calculated without spin–orbit coupling, which would split Au 5d, Bi 6p and Sb 5p."], "values": {"filled_shells": {"Au 5d": {"electrons_per_atom": 9.6, "centre_eV": -4.82, "lower_mark_eV": -5.6, "upper_mark_eV": -3.6}, "Bi 6s": {"electrons_per_atom": 1.9, "centre_eV": -10.94, "lower_mark_eV": -12.3, "upper_mark_eV": -5.4}, "Bi 6p": {"electrons_per_atom": 3.2, "centre_eV": -2.91, "lower_mark_eV": -6.3, "upper_mark_eV": -0.4}, "Sb 5s": {"electrons_per_atom": 1.7, "centre_eV": -9.4, "lower_mark_eV": -12.2, "upper_mark_eV": -3.6}, "Sb 5p": {"electrons_per_atom": 3.3, "centre_eV": -3.44, "lower_mark_eV": -8.2, "upper_mark_eV": -1.0}}, "states_at_the_fermi_level_per_eV_per_atom": 0.4, "mean_states_per_eV_per_atom_in_ranges_from_the_fermi_level": {"−1.5 to 0 eV": 0.47, "−0.3 to 0 eV": 0.41, "0 to 0.3 eV": 0.4, "0 to 1.5 eV": 0.46}, "shares_at_the_fermi_level_percent": {"Bi 6p": 48, "Sb 5p": 30, "Au 5d": 7, "Sb 5s": 5, "Bi 6s": 1, "the rest": 8}, "states_at_the_fermi_level_per_eV_per_atom_of_its_element": {"Au 5d": 0.11, "Bi 6s": 0.019, "Bi 6p": 0.77, "Sb 5s": 0.042, "Sb 5p": 0.24}}, "structure": {"cell": {"a": 12.5, "b": 4.137, "c": 4.395, "beta": 109.17}, "sites": [["Au", "2a", 0, 0, 0], ["Bi", "2d", 0, 0.5, 0.5], ["Sb", "4i", 0.2311, 0, 0.205]], "relaxed_in": "r²SCAN+rVV10", "starting_structure": "a calculated one from the Alexandria database"}, "ground_state": {"method": "r²SCAN+rVV10", "program": "our DFT code", "energy_above_hull_meV_per_atom": 53, "magnetic_order": "none"}, "notes_on_the_results": {"notes": ["Within 1.5 eV of the Fermi level the density of states, per eV and atom and averaged over about 0.1 eV, is highest (0.54) at +1.00 eV. Within 1.5 eV of the Fermi level it is lowest (0.40) at −0.05 eV."]}, "run_times": {"this_property": ["Our DFT code, r²SCAN+rVV10 single point with density of states (4 atoms, 9×9×9 k-mesh, 4,624-point k-mesh for the density of states): 29 s on 16 vCPUs (AMD EPYC)."]}}